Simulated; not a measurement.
{"formula": "Ta2Ni3Al", "space_group": "P6_3/mmc", "property": "electric field gradients and quadrupole couplings", "method": {"name": "r²SCAN", "program": "our DFT code", "known_error": "In our tests on 74 crystals, none a known magnet or with a U, 83 quadrupole couplings lay typically 10% from the measured ones, but small ones can be far off, and in four salts with nearly degenerate d orbitals Fe's Mössbauer splittings were mostly 1.6 to 3 times too large."}, "notes": ["The gradients are for atoms at rest. Vzz is the tensor's principal value of largest size. A coupling is the size of eQVzz/h, for the isotope's tabulated quadrupole moment Q (Stone, IAEA, INDC(NDS)-0833, 2021).", "Spin–orbit coupling is left out, which can move the gradients at and beside Ta. In our tests it moved some heavy elements' by next to nothing, and Bi's in Bi₂Se₃ by over half.", "The gradient at Ni is less sure than the known error says. In our repeats of gradients over 0.3 × 10²¹ V/m² that passed our other checks, our DFT code's and VASP's sizes differed by over a quarter at 17 of 48 sites of Ni and 12 of 44 of Ir, against 4% of all others.", "The gradients are those of the magnetic state, whose order, uneven filling of the orbitals or slight distortion can give a site a gradient or an asymmetry that the structure's symmetry forbids. Where it makes a site's atoms differ, the largest is given. An NQR line leaves out the hyperfine field of that order, which would split it.", "The remaining notes are on the crystal's structure and ground state.", "The magnetic orders were compared without spin–orbit coupling, which is strong on Ta, and can change which is lowest."], "caution": "Some of these results are doubtful; see the notes after them.", "structure": {"cell": {"a": 4.871, "c": 7.722}, "sites": [["Ta", "4f", "1/3", "2/3", 0.0643], ["Ni", "6h", 0.8289, 0.6578, 0.25], ["Al", "2a", 0, 0, 0]], "relaxed_in": "r²SCAN", "starting_structure": "a calculated one from the Alexandria database"}, "values": {"sites": {"Ta": {"Vzz_1e21_V_per_m2": -3.83, "asymmetry": 0.0, "isotope": "181Ta", "quadrupole_coupling_size_MHz": 294, "highest_NQR_line_MHz": 63.0}, "Ni": {"Vzz_1e21_V_per_m2": -1.54, "asymmetry": 0.9, "isotope": "61Ni", "quadrupole_coupling_size_MHz": 6.02, "highest_NQR_line_MHz": 3.39}, "Al": {"Vzz_1e21_V_per_m2": -0.66, "asymmetry": 0.0, "Vzz_axis": "along c", "isotope": "27Al", "quadrupole_coupling_size_MHz": 2.33, "highest_NQR_line_MHz": 0.699}}}, "ground_state": {"method": "r²SCAN", "program": "our DFT code", "energy_above_hull_meV_per_atom": 37, "magnetic_order": "ferromagnetic"}, "notes_on_the_results": {"notes": ["By Löwdin's projections, Al's p orbital along the axis of Vzz holds 0.93 electrons, and the two across it 0.93 each on average. These counts move charge from anions to cations, so they compare only between sites with like neighbours, and to about 0.03 electron. In our tests an imbalance of under 0.2 electron followed the gradient poorly.", "At Ta and Ni, a coarser mesh of k-points may change the gradient by up to a quarter, or by 0.04 × 10²¹ V/m² where it is small.", "Where the asymmetry is near 1, Vzz's sign and axis say little.", "The remaining notes are on the crystal's structure and ground state.", "DFT often gives a metal weak moments that the real one lacks, so this one's may not be real."]}, "run_times": {"this_property": ["Our DFT code, r²SCAN single point with electric field gradients, 2 runs (12 atoms, spin-polarised): 46 s (700 k-points) and 84 s (1,521 k-points) on 16 vCPUs (Intel Xeon).", "Our DFT code, r²SCAN single point (12 atoms, 700 k-points, spin-polarised): 18 s on 16 vCPUs (AMD EPYC).", "Together these used 39 vCPU-minutes."]}}